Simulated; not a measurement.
{"formula": "Ag3PSe4", "space_group": "P-43n", "property": "band gap", "method": {"name": "HSE06, without phonons or spin–orbit coupling, but for the values that name the coupling", "program": "dft", "known_error": "In our tests on 80 compounds of Cu or Ag, HSE06 missed the measured gap by 0.35 eV on average, and was usually too narrow."}, "structure": {"cell": {"a": 7.259}, "sites": [["Ag", "6c", 0.25, 0.5, 0], ["P", "2a", 0, 0, 0], ["Se", "8e", 0.1773, 0.1773, 0.1773]], "relaxed_in": "r²SCAN", "starting_structure": "a calculated one from the Open Quantum Materials Database"}, "values": {"band_gap_eV": 0.95, "gap_type": "direct", "valence_top_at": "Γ", "conduction_bottom_at": "Γ", "least_direct_gap_eV": 0.95, "band_gap_with_spin_orbit_eV": 0.9}, "ground_state": {"method": "r²SCAN", "program": "dft", "energy_above_hull_meV_per_atom": 31, "band_gap_eV": 0.41, "magnetic_order": "none"}, "notes_on_the_results": {"notes": ["The gap with spin–orbit coupling is HSE06's, less the 0.05 eV that the coupling takes from the gap in r²SCAN on this structure.", "The remaining notes are on the crystal's structure and ground state.", "Another structure of this formula, one from the Materials Project in space group Pmn2_1, lies 28 meV per atom below the crystal."]}, "run_times": {"this_property": ["HSE06 single point with band energies (16 atoms, 54 k-points, bands at 2 k-points): 54 s on 16 vCPUs (AMD EPYC).", "HSE06 single point (16 atoms, 54 k-points): 67 s on 16 vCPUs (AMD EPYC).", "r²SCAN+SOC single point with band energies (16 atoms, 54 k-points, with a search for the band edges over many further k-points): 67 s on 16 vCPUs (AMD EPYC).", "Together these used 50 vCPU-minutes.", "Of these, the runs added for a study of the band edges with spin–orbit coupling (methods run: r²SCAN+SOC) used 18 vCPU-minutes.", "A calculation may also rest on runs that weren't added for it."]}}